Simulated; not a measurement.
{"material": "amorphous Si₅₁H₂₉B₁₃O₇ at 1.870 g/cm³", "family": "covalent amorphous films", "design": {"base": "Si", "second": "O", "second_percent": 7, "third": "H", "third_percent": 29, "fourth": "B", "fourth_percent": 13, "packing": 85}, "nominal_atomic_percent": {"B": 13.0, "H": 29.0, "O": 7.0, "Si": 51.0}, "method": "Learned potentials (NEPs) cooled 6 melts of about 125 atoms (starting temperature 2200 to 2500 K) at 4.8 to 22 K/ps, at the design's density. Of several coolings of each, the amorphous one of lowest energy was annealed by the learned potential PET-MAD. The amorphous ones were 6 from NEP89. r²SCAN+rVV10 then relaxed each glass's atoms at 0 K. Springs hindered gas molecules from forming while it was hot, and O from bonding to C or H. The density is an input. So fast a quench leaves far more dangling bonds than a real film has, and the composition may really crystallise or unmix. VASP then calculated the cells in r²SCAN+rVV10 at one k-point, without spin. A cell counts as relaxed if no force is over 0.15 eV/Å. A learned potential proposes how the ions follow a strain or a field, and directions in which it slides are pinned. That can leave one cell's modulus a fifth too high. The moduli are Voigt's averages, an upper bound. Neighbours are counted within 0.4 Å of the sum of their covalent radii but not across four-membered rings, and their means are over the atoms other than hydrogen. The mean bond length averages each kind of bond's median, and leaves out bonds to hydrogen. The formation energy is from the elements' crystals and molecules, whose runs had their own cutoff and k-meshes, with no correction. The electrons' responses are plain r²SCAN's. The spectrum is of independent electrons on a finer mesh, with the empty bands raised by HSE06's shift. The index is at 633 nm, from ε∞ in a finite field, with that spectrum's dispersion. A defect's absorption can pull a cell's index below √ε∞.", "check_against_measurements": {"summary": "Against measurements on deposited films, at their measured densities, this method's mean error, and its root-mean-square error in a change, were: Young's modulus 15% high and 31% (9 cases, and 4 with no value); index 31% high and 76% (10 cases, and 7 with no value); dielectric constant κ 4% low and 23% (13 cases, and 1 with no value). Over amorphous materials of all sorts, they were 1% high and 2% for 50 bond lengths, and 1% high and 13% for 53 coordination numbers. The index did no better than predicting no change. No formation energy or thermal conductivity was compared.", "properties": {"Young's modulus": {"bar": "missed, with an error in a change of 31%, against a bar of 22% and 143% for predicting no change", "least_change_taken_as_resolved": "37%"}, "dielectric constant κ": {"bar": "missed, with an error in a change of 23%, against a bar of 15% and 40% for predicting no change", "least_change_taken_as_resolved": "27%"}, "mean bond length": {"bar": "missed, with an error in a change of 2.7% among films, against a bar of 2% and 22% for predicting no change", "least_change_taken_as_resolved": "4%"}, "mean coordination number": {"bar": "missed, with an error in a change of 13% (15% among films), against a bar of 10% and 69% for predicting no change", "least_change_taken_as_resolved": "17%"}}, "failed": {"refractive index": "an error in a change of 76%, against a bar of 3.5% and 18% for predicting no change"}}, "caution": "Some of these results are doubtful; see the notes after them.", "density_g_per_cm3": {"mean": 1.87, "standard_error": 0.0, "cells": 6}, "youngs_modulus_gpa": {"mean": 58.307, "standard_error": 2.397, "cells": 6}, "mean_coordination": {"mean": 3.878, "standard_error": 0.025, "cells": 6}, "mean_bond_length_angstrom": {"mean": 2.182, "standard_error": 0.003, "cells": 6}, "formation_energy_ev_per_atom": {"mean": -0.097, "standard_error": 0.006, "cells": 6}, "pressure_gpa": {"mean": -0.085, "standard_error": 0.208, "cells": 6}, "reuss_lower_bound_on_youngs_modulus_gpa": 52.068, "neighbours": {"B": {"B": {"number": 0.969, "median_distance_angstrom": 1.752}, "H": {"number": 1.175, "median_distance_angstrom": 1.203}, "O": {"number": 0.753, "median_distance_angstrom": 1.369}, "Si": {"number": 1.299, "median_distance_angstrom": 2.033}}, "H": {"B": {"number": 0.525, "median_distance_angstrom": 1.203}, "Si": {"number": 0.558, "median_distance_angstrom": 1.492}}, "O": {"B": {"number": 1.377, "median_distance_angstrom": 1.369}, "Si": {"number": 0.623, "median_distance_angstrom": 1.638}}, "Si": {"B": {"number": 0.33, "median_distance_angstrom": 2.033}, "H": {"number": 0.317, "median_distance_angstrom": 1.492}, "O": {"number": 0.086, "median_distance_angstrom": 1.638}, "Si": {"number": 3.325, "median_distance_angstrom": 2.366}}}, "notes_on_the_results": {"known_limit": "A later test found that the cells of amorphous Si₅₁H₂₉B₁₃O₇ at 1.870 g/cm³ (a packing of 85) have partly unmixed. On average, Si is 80% of the atoms in a cell's richer half and 28% in the other, where a random mix would give about 58% and 44%. The means over the cells may therefore depend on their size, and needn't be a uniform film's. ", "remarks": ["Cell 1 gave no response to a field. Its ε∞ was very uneven or far too large, as a level in the gap can make it, and is left out.", "Cell 2 gave no response to a field. Its ε∞ was very uneven or far too large, as a level in the gap can make it, and is left out.", "Cell 3 gave no response to a field. Its ε∞ was very uneven or far too large, as a level in the gap can make it, and is left out.", "HSE06's highest filled and lowest empty levels at Γ, which may be a defect's, lie 0.68, 0.68, 0.33, 1.75 eV apart in the cells. It puts the six levels on each side of the gap 0.42 eV further apart, on average, than r²SCAN does."]}, "run_times": ["melt and quenches on learned NEPs in LAMMPS, and an anneal on PET-MAD-S 1.6, 6 runs (123 to 128 atoms): 5,357 to 6,788 s each on 4 vCPUs (AMD EPYC).", "r²SCAN+rVV10 relaxation in VASP, 6 runs (123 to 128 atoms): 951 to 1,667 s each on 16 vCPUs (AMD EPYC, Intel Xeon).", "r²SCAN response to a field in VASP, 4 runs (123 to 125 atoms): 1,006 to 3,491 s each on 16 vCPUs (AMD EPYC, Intel Xeon).", "r²SCAN+rVV10 force constants in VASP, 4 runs (123 to 125 atoms): 722 to 1,091 s each on 16 vCPUs (AMD EPYC, Intel Xeon).", "r²SCAN+rVV10 elastic constants in VASP, 6 runs (123 to 128 atoms): 1,241 to 2,057 s each on 16 vCPUs (AMD EPYC, Intel Xeon).", "HSE06 levels in VASP, 4 runs (123 to 125 atoms): 127 to 192 s each on 16 vCPUs (AMD EPYC).", "r²SCAN optical spectrum in VASP, 4 runs (123 to 125 atoms): 484 to 984 s each on 16 vCPUs (AMD EPYC, Intel Xeon)."]}